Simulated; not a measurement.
{"formula": "C8H10Cl2N6Zn", "space_group": "C2/c", "property": "band gap", "method": {"name": "HSE06, without phonons or spin–orbit coupling, but for the values that name the coupling", "program": "dft", "known_error": ""}, "notes": ["HSE06's band edges were sought on its k-mesh, at points where the ground state's bands lie at or near their edges, and where its own levels pointed to a narrower gap. So a place that symmetry doesn't fix is usually taken from those bands, and is only rough.", "Coordinates of k are in the reciprocal axes of the conventional cell."], "values": {"band_gap_eV": 3.93, "gap_type": "indirect", "valence_top_at": "Γ", "conduction_bottom_at": "zone-boundary point k = (0, 1, 0)", "least_direct_gap_eV": 4.1, "least_direct_gap_at": "near k = (0.5, 0.2, 0.06)", "band_gap_with_spin_orbit_eV": 3.93}, "structure": {"cell": {"a": 10.456, "b": 12.784, "c": 8.779, "beta": 97.74}, "sites": [["Zn", "4e", 0, 0.2515, 0.25], ["C", "8f", 0.0717, 0.3774, 0.9848], ["C", "8f", 0.1729, 0.1175, 0.9109], ["C", "8f", 0.2402, 0.3397, 0.1755], ["C", "8f", 0.2232, 0.0792, 0.0553], ["N", "8f", 0.054, 0.3783, 0.5674], ["N", "8f", 0.1126, 0.3364, 0.1259], ["N", "8f", 0.1522, 0.4184, 0.8923], ["H", "8f", 0.0853, 0.4045, 0.6763], ["H", "8f", 0.0706, 0.1148, 0.8713], ["H", "8f", 0.1174, 0.3371, 0.5142], ["H", "8f", 0.1603, 0.0472, 0.1324], ["H", "8f", 0.2297, 0.1942, 0.7121], ["Cl", "8f", 0.1283, 0.1522, 0.4158]], "relaxed_in": "r²SCAN+rVV10", "starting_structure": "a measured one from the Crystallography Open Database"}, "ground_state": {"method": "r²SCAN+rVV10", "program": "dft", "energy_above_hull_meV_per_atom": 152, "band_gap_eV": 3.09, "magnetic_order": "none"}, "notes_on_the_results": {"notes": ["Spin–orbit coupling doesn't change the gap in r²SCAN on this structure, and so is taken not to change HSE06's.", "The remaining notes are on the crystal's structure and ground state.", "Its volume ends 8% smaller than in the measured structure from which it began. The calculation leaves out thermal and zero-point expansion."]}, "run_times": {"this_property": ["HSE06 single point with band energies (54 atoms, 12 k-points, bands at 4 k-points): 37 s on 16 vCPUs (Intel Xeon).", "r²SCAN single point, 2 runs (54 atoms): 8 s (75 k-points) and 9 s (24 k-points) on 16 vCPUs.", "r²SCAN single point with band energies, 3 runs (54 atoms, 24 k-points): from 6 s (bands at 21 k-points) to 32 s (bands at 53 k-points) on 16 vCPUs, summing to 55 s.", "r²SCAN+SOC single point with band energies (54 atoms, 24 k-points, with a search for the band edges over many further k-points): 13 s on 16 vCPUs (AMD EPYC).", "Together these used 33 vCPU-minutes.", "Of these, the runs added for a study of the band edges with spin–orbit coupling (methods run: r²SCAN, r²SCAN+SOC) used 23 vCPU-minutes.", "A calculation may also rest on runs that weren't added for it."]}}